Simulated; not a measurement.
{"formula": "V5Mn6Al", "space_group": "Immm", "property": "Bader charges", "method": {"name": "r²SCAN, with Bader's analysis of the density", "program": "our DFT code", "known_error": "In our tests on over 100 crystals, our DFT code's and VASP's mean charges of an element differed by 0.01 e in the median, and by about 0.3 e at most, in perchlorates, where our DFT code's match a calculation with all the electrons."}, "notes": ["Sites are numbered by element in the order of the structure's list, and are given only where an element's atoms differ by 0.05 e or more.", "A Bader charge is not an oxidation state: in a salt it's usually smaller, and in an alloy it also counts how the atoms share the space.", "Our own script averages the atoms' charges, and gives any maximum of the density on a bond between two like atoms of a non-metal or metalloid to those atoms.", "Electrons between the atoms, as in an electride, count as an atom's unless the density has a maximum there.", "The remaining notes are on the crystal's structure and ground state.", "r²SCAN can give a metal moments that are too large, or that the real one lacks, and can choose the wrong order.", "r²SCAN's large moments on V made several metals' volumes over 5% too large in our tests."], "values": {"mean_charges_e": {"V": 0.59, "Mn": -0.59, "Al": 0.61}, "charges_of_unlike_sites_e": {"Mn1": -0.63, "Mn2": -0.57}, "mean_basin_volumes_Å3": {"V": 11.7, "Mn": 15.1, "Al": 11.2}}, "structure": {"cell": {"a": 4.221, "b": 5.979, "c": 12.67}, "sites": [["V", "2a", 0, 0, 0], ["V", "4i", 0, 0, 0.339], ["V", "4j", 0.5, 0, 0.1681], ["Mn", "4h", 0, 0.2571, 0.5], ["Mn", "8l", 0, 0.2476, 0.1683], ["Al", "2d", 0.5, 0, 0.5]], "relaxed_in": "r²SCAN", "starting_structure": "a calculated one from the Alexandria database"}, "ground_state": {"method": "r²SCAN", "program": "our DFT code", "energy_above_hull_meV_per_atom": 0, "magnetic_order": "ferrimagnetic"}, "run_times": {"this_property": ["Our DFT code, r²SCAN single point with Bader charges (12 atoms, 540 k-points, spin-polarised): 37 s on 16 vCPUs (AMD EPYC)."]}}